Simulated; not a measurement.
{"formula": "Mo3PtGaN", "space_group": "P2_13", "property": "relaxed structure and formation energy", "method": {"name": "r²SCAN", "program": "dft", "known_error": "On alloys and other crystals with few anions or none in our tests, it missed measured formation enthalpies by 0.05 eV per atom and volumes by 1.5% on average. Its competing phases and elements may have used any of our builds. Put on one zero, their energies agreed within 0.13 meV per atom in nine of ten, but about one magnetic run in fifty ended in another state."}, "notes": ["A learned potential took the relaxation's first steps, and DFT finished it. No distortion of lower symmetry was looked for, except any that an order of spins or orbitals brings, so the crystal may be unstable against one.", "The values with spin–orbit coupling rest on a further run, with no atom moved. All the others leave it out.", "The hull is built from a list of measured and predicted phases of these elements, in the same method. Most of those were relaxed by a learned potential and then loosely by DFT, which in a few left the potential's cell as it was.", "In our tests the cohesive energies of 22 transition metals missed by 0.4 eV per atom on average, and a compound carries its elements' errors in proportion.", "The states at the Fermi level are averaged over about 0.1 eV.", "The formation energy is relative to bcc Mo, fcc Pt, α-Ga and N₂ molecules.", "Our list of phases has no other structure of this formula, so none was compared."], "structure": {"cell": {"a": 6.834}, "sites": [["Mo", "12b", 0.0328, 0.1201, 0.8], ["Pt", "4a", 0.5687, 0.5687, 0.5687], ["Ga", "4a", 0.1808, 0.1808, 0.1808], ["N", "4a", 0.8675, 0.8675, 0.8675]], "relaxed_in": "r²SCAN", "before_relaxation": {"source": "a guess, made by putting other elements into another crystal's structure, and relaxing or resizing it with learned potentials", "space_group": "P2_13", "cell": {"a": 6.836}, "sites": [["Mo", "12b", 0.0317, 0.1126, 0.803], ["Pt", "4a", 0.568, 0.568, 0.568], ["Ga", "4a", 0.1823, 0.1823, 0.1823], ["N", "4a", 0.8584, 0.8584, 0.8584]]}}, "values": {"formation_energy_eV_per_atom": -0.43, "energy_above_hull_meV_per_atom": 0, "cohesive_energy_eV_per_atom": 5.46, "band_gap_eV": 0.0, "states_at_fermi_level_per_eV_per_atom": 0.57, "unenhanced_sommerfeld_coefficient_mJ_per_K2_per_mol_of_atoms": 1.35, "density_g_per_cm3": 11.79, "volume_Å3_per_atom": 13.3, "magnetic_order": "none", "formation_energy_with_spin_orbit_eV_per_atom": -0.425, "band_gap_with_spin_orbit_eV": 0.0, "states_at_fermi_level_with_spin_orbit_per_eV_per_atom": 0.59, "dimensions_of_bonding": 3, "is_polar": false, "nearest_neighbours_Å": {"Mo–N": 2.11, "Pt–Ga": 2.53}, "neighbours": {"Mo": "2 N at 2.11 and 2.15 Å (158° apart), 3 Ga (1 at 2.77, 1 at 2.82 and 1 at 2.95 Å), 6 Mo (2 at 2.77, 2 at 2.79 and 2 at 3.04 Å) and 3 Pt (1 at 2.84 and 2 at 2.89 Å)", "Pt": "3 Ga at 2.53 Å and 9 Mo (3 at 2.84 and 6 at 2.89 Å)", "Ga": "3 Pt at 2.53 Å and 9 Mo (3 at 2.77, 3 at 2.82 and 3 at 2.95 Å)", "N": "6 Mo (3 at 2.11 and 3 at 2.15 Å)"}, "lowest_mixture_of_other_formulas": [{"formula": "Mo3Ga", "space_group": "Pm-3n", "share_of_atoms": 0.361, "formation_energy_eV_per_atom": -0.187, "structure_is_from": "the Materials Project"}, {"formula": "Mo5N6", "space_group": "P6_3/mcm", "share_of_atoms": 0.306, "formation_energy_eV_per_atom": -0.595, "structure_is_by_analogy": true}, {"formula": "MoPt", "space_group": "Pmma", "share_of_atoms": 0.181, "formation_energy_eV_per_atom": -0.348, "structure_is_from": "the Materials Project"}, {"formula": "PtGa", "space_group": "P6_3/mmc", "share_of_atoms": 0.153, "formation_energy_eV_per_atom": -0.708, "structure_is_from": "Alexandria"}], "energy_above_that_mixture_meV_per_atom": -9}, "notes_on_the_results": {"notes": ["No lower state came from starting with parallel or opposed spins."]}, "run_times": {"relaxation_and_ground_state": ["The learned potential PET-MAD, first guess at the structure, which DFT may not use (24 atoms): 10 s on 4 vCPUs (Intel Xeon).", "r²SCAN single point, 4 runs (24 atoms): from 12 s (5×5×5 k-mesh, light settings) to 27 s (250 k-points) on 4 vCPUs (AMD EPYC), summing to 79 s.", "r²SCAN single point, 10 runs (spin-polarised, light settings): from 12 s (24 atoms, 5×5×5 k-mesh) to 2.7 min (48 atoms, 64 k-points) on 16 vCPUs, summing to 8.6 min.", "r²SCAN relaxation (24 atoms, 128 k-points, 8 steps): 52 s on 16 vCPUs (Intel Xeon).", "r²SCAN single point with band energies (24 atoms, 128 k-points, bands at 60 k-points): 18 s on 16 vCPUs (AMD EPYC).", "r²SCAN single point with density of states (24 atoms, 54 k-points, 432-point k-mesh for the density of states): 21 s on 16 vCPUs (AMD EPYC).", "r²SCAN+SOC single point with density of states (24 atoms, 54 k-points, 432-point k-mesh for the density of states): 28 s on 16 vCPUs (AMD EPYC).", "Together these used 2.9 vCPU-hours."]}}